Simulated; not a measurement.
{"formula": "Zr11Ir4Zn9", "space_group": "Cmmm", "property": "plasma frequency and Fermi velocity", "method": {"name": "r²SCAN", "program": "The DFT code and BoltzTraP2 26.3.1", "known_error": "In our tests on 28 metals, its plasma frequencies missed the measured ones by 13% in the median and were mostly too high, most of all in the magnets Fe and FeSn, at 1.7 and 2.6 times the measured."}, "notes": ["BoltzTraP2 interpolated the bands from 1480 irreducible k-points. The sums over the Fermi surface are at 300 K, without spin–orbit coupling. The plasma frequency is Drude's, unscreened. All electrons are taken to have one mean free path λ, which isn't calculated. Correlations that make electrons heavier are left out.", "These are the figures of the magnetic order that is given, and can change much with that order.", "The remaining notes are on the crystal's structure and ground state.", "r²SCAN can give a metal moments that are too large, or that the real one lacks, and can choose the wrong order."], "caution": "The crystal's structure or ground state is in some doubt; see the notes after the results.", "structure": {"cell": {"a": 13.289, "b": 20.148, "c": 3.321}, "sites": [["Zr", "2a", 0, 0, 0], ["Zr", "4g", 0.2961, 0, 0], ["Zr", "4i", 0, 0.1644, 0], ["Zr", "4i", 0, 0.3668, 0], ["Zr", "8p", 0.2329, 0.1723, 0], ["Ir", "8q", 0.156, 0.3979, 0.5], ["Zn", "2c", 0.5, 0, 0.5], ["Zn", "8q", 0.1043, 0.2636, 0.5], ["Zn", "8q", 0.1386, 0.0705, 0.5]], "relaxed_in": "r²SCAN", "starting_structure": "a calculated one from the Alexandria database"}, "values": {"plasma_frequency_eV": 2.43, "rms_fermi_velocity_1e5_m_per_s": 2.98, "resistivity_times_mean_free_path_1e-16_ohm_m2": 27.8, "lowest_plasma_frequency_eV": 1.38, "highest_plasma_frequency_eV": 3.41, "resistivity_times_mean_free_path_along_best_axis_1e-16_ohm_m2": 15.9, "resistivity_times_mean_free_path_along_worst_axis_1e-16_ohm_m2": 68.2, "spin_polarisation_of_current_percent": 3}, "ground_state": {"method": "r²SCAN", "program": "dft", "energy_above_hull_meV_per_atom": 50, "magnetic_order": "ferromagnetic", "kind_of_order_is_decided_in_this_method": false}, "notes_on_the_results": {"notes": ["The plasma frequency is 3.41 eV along c, 2.05 along a and 1.38 along b, with a root mean square of 2.43.", "The resistivity times λ is 15.9 × 10⁻¹⁶ Ω m² along c, 32.8 along a and 68.2 along b, with a harmonic mean of 27.8.", "The mean plasma frequency is 1.75 eV for the majority spin and 1.69 eV for the minority spin, which add in squares. In these sums the two spins have 0.23 and 0.25 states per eV and atom, with root-mean-square velocities of 3.09 and 2.87 × 10⁵ m/s. With one relaxation time, the current's spin polarisation is 3%, in favour of the majority spin.", "The remaining notes are on the crystal's structure and ground state.", "The magnetic order is undecided, since the lowest states are too close to rank with confidence."]}, "run_times": {"this_property": ["r²SCAN single point with band energies, 13 runs (24 atoms, 208 k-points, spin-polarised): from 90 s (bands at 36 k-points) to 4.2 min (bands at 320 k-points) on 16 vCPUs (Intel Xeon), summing to 36 min.", "BoltzTraP2, band interpolation and Boltzmann transport, 5 runs (24 atoms): from 3 s (29 bands, 36 irreducible k-points) to 21 s (31 bands, 1,480 irreducible k-points) on 4 vCPUs (AMD EPYC), summing to 39 s.", "Together these used 9.7 vCPU-hours."]}}